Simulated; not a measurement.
{"formula": "CdAuO2", "space_group": "P-1", "property": "Bader charges", "method": {"name": "r²SCAN, with Bader's analysis of the density", "program": "our DFT code", "known_error": "In our tests on over 100 crystals, our DFT code's and VASP's mean charges of an element differed by 0.01 e in the median, and by about 0.3 e at most, in perchlorates, where our DFT code's match a calculation with all the electrons."}, "notes": ["Sites are numbered by element in the order of the structure's list, and are given only where an element's atoms differ by 0.05 e or more.", "A Bader charge is not an oxidation state: in a salt it's usually smaller, and in an alloy it also counts how the atoms share the space.", "Our own script averages the atoms' charges, and gives any maximum of the density on a bond between two like atoms of a non-metal or metalloid to those atoms.", "The values leave out spin–orbit coupling.", "The remaining notes are on the crystal's structure and ground state.", "The gap of an oxide of Zn, Cd, In or tetravalent Sn in r²SCAN is often half the real one."], "caution": "The crystal's structure or ground state is in some doubt; see the notes after the results.", "values": {"mean_charges_e": {"Cd": 1.28, "Au": 0.76, "O": -1.02}, "charges_of_unlike_sites_e": {"Au1": 1.13, "Au2": 0.4, "O1": -0.98, "O2": -1.07}, "mean_basin_volumes_Å3": {"Cd": 14.9, "Au": 19.7, "O": 11.6}}, "structure": {"cell": {"a": 4.059, "b": 5.499, "c": 5.989, "alpha": 64.34, "beta": 73.79, "gamma": 86.64}, "sites": [["Cd", "2i", 0.2258, 0.7301, 0.53], ["Au", "1a", 0, 0, 0], ["Au", "1e", 0.5, 0.5, 0], ["O", "2i", 0.1814, 0.1611, 0.1913], ["O", "2i", 0.2188, 0.2806, 0.6413]], "relaxed_in": "r²SCAN", "starting_structure": "a calculated one from the Materials Project"}, "ground_state": {"method": "r²SCAN", "program": "our DFT code", "energy_above_hull_meV_per_atom": 53, "magnetic_order": "none"}, "notes_on_the_results": {"notes": ["The remaining notes are on the crystal's structure and ground state.", "Learned potentials relaxed some other structures of this formula and put them higher, and DFT didn't calculate them, so one may still be lower."]}, "run_times": {"this_property": ["Our DFT code, r²SCAN single point with Bader charges (8 atoms, 360 k-points): 11 s on 16 vCPUs (AMD EPYC)."]}}